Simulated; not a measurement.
{"formula": "Ni8PtP2", "space_group": "Cm", "property": "Bader charges", "method": {"name": "r²SCAN, with Bader's analysis of the density", "program": "our DFT code", "known_error": "In our tests on over 100 crystals, our DFT code's and VASP's mean charges of an element differed by 0.01 e in the median, and by about 0.3 e at most, in perchlorates, where our DFT code's match a calculation with all the electrons."}, "notes": ["A Bader charge is not an oxidation state: in a salt it's usually smaller, and in an alloy it also counts how the atoms share the space.", "Our own script averages the atoms' charges, and gives any maximum of the density on a bond between two like atoms of a non-metal or metalloid to those atoms.", "Electrons between the atoms, as in an electride, count as an atom's unless the density has a maximum there.", "The values leave out spin–orbit coupling."], "structure": {"cell": {"a": 6.031, "b": 11.584, "c": 4.254, "beta": 123.49}, "sites": [["Ni", "2a", 0, 0, 0], ["Ni", "2a", 0.2155, 0, 0.6766], ["Ni", "4b", 0.0916, 0.3844, 0.7249], ["Ni", "4b", 0.4004, 0.1955, 0.0711], ["Ni", "4b", 0.4208, 0.3168, 0.5808], ["Pt", "2a", 0.6755, 0, 0.2823], ["P", "4b", 0.1694, 0.1578, 0.3407]], "relaxed_in": "r²SCAN", "starting_structure": "a calculated one from the Alexandria database"}, "values": {"mean_charges_e": {"Ni": 0.15, "Pt": -0.65, "P": -0.26}, "mean_basin_volumes_Å3": {"Ni": 10.2, "Pt": 17.2, "P": 12.4}}, "ground_state": {"method": "r²SCAN", "program": "our DFT code", "energy_above_hull_meV_per_atom": 107, "magnetic_order": "none"}, "run_times": {"this_property": ["Our DFT code, r²SCAN single point with Bader charges (11 atoms, 720 k-points): 58 s on 16 vCPUs (AMD EPYC)."]}}